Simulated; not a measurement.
{"material": "amorphous SiO₂/largely crystalline HfO₂ with an oxide layer of 50% In and 50% Sc", "family": "dipole layers between amorphous silica and largely crystalline hafnia", "design": {"dopant": "In", "codopant": "Sc", "share": 50}, "added_cations_1e14_per_cm2": {"In": 3.63, "Sc": 3.63}, "method": "Learned potentials made this structure. NEP89 quenched the two films, and PET-MAD relaxed them, and then, with every mass set to 25 u, melted the middle of the stack at 5000 K, held it at 3200 K for 4.5 ps, cooled it to 1400 K in 9 ps and then to 100 K, and relaxed it. r²SCAN at 500 eV (PAW, Γ point, dipole correction) then relaxed it for up to 12 steps, towards 0.12 eV/Å. Atoms tagged 0 stayed where the potentials put them, and those tagged 2 moved as one body. The undoped stacks' and crystalline oxides' values were calculated beforehand in the DFT code, with the same PAW files. A threshold shift is the vacuum step of a blank, which is the same stack with a layer of HfO₂, less this stack's.", "check_against_measurements": "This method missed its check: for six elements, differences between mean shifts were 0.32 V off, where 0.25 was allowed and predicting no change gives 0.44. That supports a large change's direction, and not its size. The other quantities are unchecked. No measured shift was compared for In. Measured with Sc alone, in other stacks: −0.05 V for a whole film of its oxide, with fixed charge taken out (Adachi et al., ECS Transactions 11(4), 157, 2007).", "limits": "There is no silicon channel, gate metal or fixed charge, and the layer was put at the interface by hand. The potentials have no explicit long-range electrostatics. PET-MAD's energies favour large dipoles more than r²SCAN's do, so it probably exaggerates differences between layers. The slab's free faces can set its gap. The melt's height is fixed by an assumed volume for each oxide, which the added thickness mostly repeats.", "note": "This is one small glass. Its step scatters from glass to glass by 0.6 to 1.2 V, depending on the layer, so only the mean of many is a prediction. A state's shares are as the DFT code divides it among the atoms, and another division would give other shares.", "zero_of_the_shifts": "The blank only adds HfO₂ to HfO₂, which should shift nothing, yet its vacuum step lies 0.26 ± 0.05 V from that of the stack with no layer, for an unknown cause. So the zero of these shifts is unsure by about that much, and those from the blank were mostly more negative than the measured ones. This layer's mean shift is negative from the blank and positive from the stack with no layer, so the calculation doesn't show which way it moves a threshold.", "threshold_shift_of_all_cells_V": {"mean": -0.08, "standard_error": 0.066, "cells": 127, "mean_from_the_stack_with_no_layer": 0.192}, "r2SCAN": {"vacuum_step_hafnia_less_silica_eV": -1.695, "slab_gap_eV": 2.723, "highest_filled_state_shares": {"O": 0.93, "Si": 0.0, "Hf": 0.03, "In": 0.01, "Sc": 0.02}, "lowest_empty_state_shares": {"O": 0.48, "Si": 0.01, "Hf": 0.05, "In": 0.46, "Sc": 0.0}, "threshold_shift_V": 0.069, "largest_force_left_eV_per_angstrom": 0.057, "dopants": {"In": {"effective_coordination_number": 4.31, "oxygen_bond_angstrom": 2.087, "share_of_its_oxygens_on_Si": 0.4, "share_of_its_oxygens_on_Hf": 0.6}, "Sc": {"effective_coordination_number": 4.87, "oxygen_bond_angstrom": 2.083, "share_of_its_oxygens_on_Si": 0.55, "share_of_its_oxygens_on_Hf": 0.5}}, "Si_O_Si_bridges": 41, "oxygens_on_one_Si": 14, "O_O_bonds": 0}, "structure_from_the_learned_potentials": {"cell_angstrom": [10.5, 10.5, 29.0], "elements": "O Si O O O O O O O O O O O Si Si Si O O Si Si O O O O Si Si O Si Si O Si O Si O O O O Si O Si Si O O O Si O O O O O Si O O O O O O O Si O Si O Si O O Si Si Si Si O O O O Hf O O O Hf O O O Hf O O Hf O O Hf Hf O O Hf O O O O Hf O O O O Hf Hf O Hf O Hf Hf O Hf O O O Hf O O Hf O O Hf O O O Hf Hf O Hf O O O O Hf Hf O O Hf O O O O O Hf O O In O O O In O O O Sc Sc O O O Sc In Sc In O O O", "tags": "10011000111011110011001000001110011011000111110101101001111000011100110012112122211122112221111112212122222121121222112122112111221221122111222111111111111111111111", "positions_angstrom": [[6.965, 9.149, 11.901], [8.002, 7.991, 6.16], [7.133, 3.147, 7.531], [7.973, 6.472, 9.507], [1.153, 6.149, 10.839], [8.863, 3.274, 5.623], [6.727, 7.056, 5.773], [1.797, 2.548, 8.61], [1.895, 4.602, 13.184], [4.949, 6.516, 12.826], [3.002, 7.982, 9.934], [3.029, 1.208, 6.696], [8.753, 4.558, 17.164], [5.564, 10.02, 12.074], [8.631, 4.168, 13.028], [4.556, 7.751, 13.828], [7.755, 9.486, 5.498], [6.931, 1.698, 5.274], [4.869, 5.314, 11.743], [1.551, 0.489, 11.594], [6.109, 5.636, 7.906], [7.339, 0.576, 7.634], [10.152, 2.708, 10.51], [2.779, 5.827, 8.512], [5.842, 5.8, 6.319], [6.678, 1.872, 8.401], [9.803, 2.257, 8.079], [6.895, 0.259, 6.076], [4.362, 8.806, 9.548], [0.789, 2.272, 16.467], [0.82, 5.601, 12.35], [10.271, 7.116, 8.291], [10.006, 3.238, 6.76], [8.982, 4.041, 14.602], [4.751, 3.786, 12.31], [5.298, 10.439, 6.078], [5.96, 5.311, 10.542], [9.662, 1.735, 11.719], [10.113, 4.796, 7.206], [2.876, 5.554, 6.912], [8.895, 7.682, 8.949], [6.937, 2.15, 9.952], [7.138, 4.532, 12.703], [4.774, 9.868, 10.682], [8.554, 9.344, 11.606], [8.57, 2.575, 12.556], [8.03, 8.326, 7.745], [3.494, 5.541, 10.961], [1.516, 6.285, 6.327], [2.9, 1.346, 11.682], [9.114, 5.209, 15.705], [4.183, 9.732, 8.243], [5.872, 1.01, 12.563], [0.881, 2.665, 6.111], [4.234, 6.1, 6.188], [9.11, 8.609, 10.268], [1.22, 9.848, 15.631], [0.904, 0.591, 10.038], [2.558, 6.416, 10.01], [3.01, 3.944, 6.718], [10.464, 6.344, 6.867], [6.355, 4.455, 5.504], [4.367, 0.51, 7.281], [0.803, 6.76, 13.485], [8.859, 0.401, 11.328], [6.38, 6.298, 9.339], [2.219, 2.569, 7.03], [7.271, 3.165, 5.918], [0.423, 1.985, 9.27], [5.547, 7.695, 9.408], [9.401, 7.14, 5.861], [5.075, 1.674, 8.184], [1.504, 9.533, 12.245], [9.236, 10.191, 23.298], [4.142, 2.175, 20.124], [7.954, 6.278, 15.355], [5.736, 8.728, 21.905], [9.234, 6.154, 19.619], [2.236, 0.951, 21.718], [2.237, 3.476, 21.906], [7.487, 0.985, 23.674], [7.601, 8.659, 18.389], [3.07, 2.075, 17.818], [0.231, 5.338, 15.96], [7.485, 7.609, 22.194], [3.985, 6.236, 23.666], [7.519, 7.453, 20.078], [3.888, 3.909, 17.489], [2.237, 10.193, 23.299], [3.987, 9.043, 23.726], [9.234, 0.945, 21.715], [5.71, 0.686, 19.663], [7.396, 2.158, 20.048], [7.481, 4.899, 19.522], [0.537, 1.815, 20.011], [9.158, 2.363, 18.168], [7.383, 3.328, 18.292], [3.987, 0.985, 23.669], [2.237, 8.726, 21.907], [10.003, 8.144, 15.546], [5.737, 6.202, 21.713], [2.104, 6.097, 19.386], [3.986, 2.36, 22.199], [9.236, 3.471, 21.91], [5.736, 4.945, 23.295], [7.483, 3.795, 23.725], [3.985, 7.612, 22.196], [0.207, 3.773, 17.523], [7.485, 9.043, 23.721], [2.272, 0.969, 16.198], [3.101, 7.514, 14.5], [0.488, 3.792, 23.725], [2.003, 7.536, 17.847], [5.737, 10.194, 23.298], [9.238, 8.722, 21.907], [0.484, 6.233, 23.675], [9.178, 0.938, 19.569], [3.815, 7.431, 19.859], [9.24, 6.195, 21.714], [2.436, 1.177, 19.59], [2.231, 6.2, 21.716], [3.987, 3.795, 23.724], [9.543, 9.912, 18.288], [0.333, 8.748, 17.253], [0.486, 7.606, 22.2], [2.04, 4.715, 17.72], [3.559, 8.923, 18.382], [9.24, 7.385, 18.018], [0.487, 9.042, 23.726], [7.486, 6.236, 23.666], [4.077, 4.988, 19.146], [2.236, 4.944, 23.298], [7.485, 2.358, 22.2], [0.214, 4.812, 19.352], [0.506, 7.261, 20.1], [0.487, 2.357, 22.199], [5.736, 3.477, 21.904], [3.882, 5.153, 15.813], [7.499, 9.529, 16.327], [5.932, 4.186, 17.134], [5.739, 0.951, 21.717], [9.236, 4.943, 23.298], [0.484, 0.983, 23.67], [5.808, 7.75, 14.909], [8.054, 8.282, 14.743], [4.666, 9.225, 13.181], [3.816, 10.201, 19.883], [6.107, 1.631, 17.839], [5.763, 0.039, 16.473], [6.194, 7.066, 17.85], [1.842, 10.172, 18.242], [5.612, 9.492, 18.38], [5.754, 6.13, 19.585], [2.116, 5.806, 14.968], [3.84, 10.018, 16.539], [7.529, 10.17, 19.78], [9.204, 8.851, 13.046], [6.492, 2.713, 11.761], [3.066, 2.806, 13.05], [0.766, 8.74, 13.893], [5.885, 6.014, 16.08], [3.271, 2.05, 14.92], [9.846, 4.927, 12.275], [0.478, 1.367, 12.575]]}, "structure_after_r2SCAN": {"cell_angstrom": [10.5, 10.5, 29.0], "elements": "O Si O O O O O O O O O O O Si Si Si O O Si Si O O O O Si Si O Si Si O Si O Si O O O O Si O Si Si O O O Si O O O O O Si O O O O O O O Si O Si O Si O O Si Si Si Si O O O O Hf O O O Hf O O O Hf O O Hf O O Hf Hf O O Hf O O O O Hf O O O O Hf Hf O Hf O Hf Hf O Hf O O O Hf O O Hf O O Hf O O O Hf Hf O Hf O O O O Hf Hf O O Hf O O O O O Hf O O In O O O In O O O Sc Sc O O O Sc In Sc In O O O", "tags": "10011000111011110011001000001110011011000111110101101001111000011100110012112122211122112221111112212122222121121222112122112111221221122111222111111111111111111111", "positions_angstrom": [[7.108, 9.216, 11.943], [8.002, 7.991, 6.16], [7.133, 3.147, 7.531], [8.006, 6.472, 9.528], [1.19, 6.135, 10.772], [8.863, 3.274, 5.623], [6.727, 7.056, 5.773], [1.797, 2.548, 8.61], [1.994, 4.576, 13.069], [5.062, 6.588, 12.732], [3.068, 8.007, 9.936], [3.029, 1.208, 6.696], [9.124, 4.874, 17.16], [5.702, 10.092, 12.016], [8.754, 4.186, 13.121], [4.73, 7.849, 13.728], [7.755, 9.486, 5.498], [6.931, 1.698, 5.274], [4.936, 5.355, 11.699], [1.64, 0.48, 11.403], [6.109, 5.636, 7.906], [7.339, 0.576, 7.634], [10.262, 2.754, 10.52], [2.779, 5.827, 8.512], [5.842, 5.8, 6.319], [6.678, 1.872, 8.401], [9.803, 2.257, 8.079], [6.895, 0.259, 6.076], [4.432, 8.822, 9.542], [1.149, 2.414, 16.24], [0.921, 5.608, 12.3], [10.271, 7.116, 8.291], [10.006, 3.238, 6.76], [9.146, 4.065, 14.693], [4.853, 3.834, 12.265], [5.298, 10.439, 6.078], [6.048, 5.282, 10.529], [9.772, 1.767, 11.717], [10.113, 4.796, 7.206], [2.876, 5.554, 6.912], [8.895, 7.682, 8.949], [6.976, 2.16, 9.943], [7.253, 4.545, 12.818], [4.954, 9.908, 10.607], [8.674, 9.422, 11.538], [8.728, 2.607, 12.614], [8.03, 8.326, 7.745], [3.56, 5.58, 10.929], [1.516, 6.285, 6.327], [2.934, 1.421, 11.332], [9.414, 5.372, 15.623], [4.183, 9.732, 8.243], [5.989, 1.082, 12.521], [0.881, 2.665, 6.111], [4.234, 6.1, 6.188], [9.147, 8.677, 10.19], [1.496, 9.933, 15.417], [0.844, 0.548, 9.926], [2.602, 6.446, 9.989], [3.01, 3.944, 6.718], [10.464, 6.344, 6.867], [6.355, 4.455, 5.504], [4.367, 0.51, 7.281], [1.063, 6.796, 13.377], [8.907, 0.491, 11.276], [6.419, 6.293, 9.327], [2.219, 2.569, 7.03], [7.271, 3.165, 5.918], [0.422, 1.989, 9.242], [5.591, 7.685, 9.415], [9.401, 7.14, 5.861], [5.075, 1.674, 8.184], [1.742, 9.536, 12.049], [9.573, 10.428, 22.967], [4.46, 2.409, 19.768], [8.259, 6.392, 15.152], [6.072, 8.964, 21.573], [9.534, 6.308, 19.287], [2.573, 1.187, 21.387], [2.573, 3.712, 21.575], [7.823, 1.221, 23.342], [7.919, 8.862, 18.083], [3.458, 2.134, 17.483], [0.542, 5.422, 15.79], [7.822, 7.846, 21.863], [4.321, 6.472, 23.334], [7.854, 7.656, 19.76], [4.237, 4.008, 17.33], [2.573, 10.429, 22.968], [4.324, 9.28, 23.394], [9.571, 1.181, 21.384], [6.035, 0.869, 19.346], [7.734, 2.343, 19.748], [7.771, 5.072, 19.332], [0.875, 2.059, 19.623], [9.438, 2.51, 17.827], [7.708, 3.527, 18.062], [4.323, 1.222, 23.338], [2.573, 8.962, 21.576], [10.289, 8.236, 15.351], [6.073, 6.438, 21.382], [2.425, 6.265, 19.119], [4.322, 2.597, 21.867], [9.572, 3.707, 21.578], [6.073, 5.181, 22.963], [7.82, 4.031, 23.393], [4.321, 7.848, 21.865], [0.551, 3.862, 17.356], [7.822, 9.28, 23.39], [2.567, 1.048, 15.914], [3.301, 7.596, 14.438], [0.824, 4.028, 23.393], [2.382, 7.639, 17.546], [6.074, 10.43, 22.967], [9.574, 8.959, 21.575], [0.82, 6.47, 23.343], [9.508, 1.114, 19.25], [4.171, 7.642, 19.598], [9.576, 6.431, 21.382], [2.772, 1.333, 19.265], [2.567, 6.436, 21.384], [4.323, 4.031, 23.393], [9.88, 10.084, 18.009], [0.668, 8.854, 17.042], [0.822, 7.842, 21.868], [2.386, 4.775, 17.517], [3.911, 9.071, 18.097], [9.537, 7.566, 17.726], [0.823, 9.278, 23.394], [7.822, 6.472, 23.334], [4.399, 5.201, 18.911], [2.572, 5.18, 22.966], [7.822, 2.594, 21.868], [0.585, 5.014, 19.145], [0.826, 7.5, 19.754], [0.823, 2.594, 21.867], [6.072, 3.714, 21.572], [4.184, 5.187, 15.613], [7.786, 9.723, 16.052], [6.262, 4.373, 16.937], [6.075, 1.188, 21.386], [9.573, 5.179, 22.967], [0.82, 1.219, 23.338], [6.051, 7.864, 14.709], [8.332, 8.397, 14.568], [4.75, 9.316, 13.079], [4.172, 10.398, 19.58], [6.423, 1.833, 17.539], [6.047, 0.264, 16.147], [6.506, 7.253, 17.554], [2.167, 10.276, 18.002], [5.944, 9.689, 18.076], [6.081, 6.329, 19.293], [2.395, 5.84, 14.83], [4.154, 10.12, 16.249], [7.855, 10.371, 19.472], [9.457, 8.914, 12.881], [6.609, 2.8, 11.75], [3.121, 2.81, 12.762], [1.041, 8.784, 13.732], [6.166, 6.123, 15.818], [3.533, 1.983, 14.544], [9.919, 4.998, 12.344], [0.61, 1.301, 12.492]]}, "run_times": ["melt and quench of 2 cells with the learned potential PET-MAD, 64 runs (164 atoms): 2,557 to 7,213 s each on 4 vCPUs (AMD EPYC, Intel Xeon).", "r²SCAN relaxation, 128 runs (164 atoms): 101 to 719 s each on 16 vCPUs (AMD EPYC, Intel Xeon).", "HSE06 single point, 4 runs (164 atoms): 594 to 761 s each on 16 vCPUs (AMD EPYC, Intel Xeon)."]}